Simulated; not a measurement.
{"formula": "MgCuGa", "space_group": "Pnma", "property": "Bader charges", "method": {"name": "r²SCAN, with Bader's analysis of the density", "program": "our DFT code", "known_error": "In our tests on over 100 crystals, our DFT code's and VASP's mean charges of an element differed by 0.01 e in the median, and by about 0.3 e at most, in perchlorates, where our DFT code's match a calculation with all the electrons."}, "notes": ["A Bader charge is not an oxidation state: in a salt it's usually smaller, and in an alloy it also counts how the atoms share the space.", "Our own script averages the atoms' charges, and gives any maximum of the density on a bond between two like atoms of a non-metal or metalloid to those atoms.", "Electrons between the atoms, as in an electride, count as an atom's unless the density has a maximum there."], "values": {"mean_charges_e": {"Mg": 1.58, "Cu": -1.08, "Ga": -0.51}, "mean_basin_volumes_Å3": {"Mg": 6.3, "Cu": 20.7, "Ga": 20.4}}, "structure": {"cell": {"a": 6.291, "b": 3.969, "c": 7.601}, "sites": [["Mg", "4c", 0.0262, 0.25, 0.1743], ["Cu", "4c", 0.2759, 0.25, 0.8563], ["Ga", "4c", 0.1561, 0.25, 0.5485]], "relaxed_in": "r²SCAN", "starting_structure": "a calculated one from the Alexandria database"}, "ground_state": {"method": "r²SCAN", "program": "our DFT code", "energy_above_hull_meV_per_atom": 38, "magnetic_order": "none"}, "notes_on_the_results": {"notes": ["The remaining notes are on the crystal's structure and ground state.", "The crystal lies 38 meV per atom above another structure of this formula, one from our own calculations in space group Cmcm."]}, "run_times": {"this_property": ["Our DFT code, r²SCAN single point with Bader charges (12 atoms, 480 k-points): 12 s on 16 vCPUs (Intel Xeon)."]}}